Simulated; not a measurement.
{"formula": "CsTi2(PO3F)2(PO4)F2", "space_group": "P2/c", "property": "spin–orbit splittings at the band edges", "method": {"name": "r²SCAN with spin–orbit coupling", "program": "dft", "known_error": "In our tests on 11 semiconductors with no atom heavier than tellurium, r²SCAN's split-off energies were typically 5% under the measured ones (in Carrier and Wei, arXiv:cond-mat/0403409), while its gaps are usually too narrow, and its spin splittings have had only one test against measurement (Sakano et al., arXiv:1205.3005)."}, "notes": ["The bands, and so the gap, were made self-consistent with spin–orbit coupling, with no atom moved.", "The crystal has an inversion, which with time reversal keeps every level twofold, so no band's spins are split.", "Coordinates of k are in the reciprocal axes of the conventional cell.", "The remaining notes are on the crystal's structure and ground state.", "In a wide-gap oxide of Ti, V, Nb, Ta, Mo or W, the gap in r²SCAN is typically 0 to 15% below the measured edge of absorption, by our tests."], "values": {"r²SCAN_gap_without_the_coupling_eV": 3.36, "r²SCAN_gap_with_the_coupling_eV": 3.36, "valence_top_at": "zone-boundary point k = (0.5, 0, 0)", "conduction_bottom_at": "Γ", "valence_spin_splitting_meV": 0, "valence_spin_splitting_coefficient_α_eV_Å": 0, "conduction_spin_splitting_meV": 0, "conduction_spin_splitting_coefficient_α_eV_Å": 0}, "structure": {"cell": {"a": 8.579, "b": 8.425, "c": 8.795, "beta": 93.87}, "sites": [["Cs", "2e", 0, 0.1001, 0.25], ["Ti", "4g", 0.3403, 0.2451, 0.9618], ["P", "2f", 0.5, 0.0404, 0.25], ["P", "4g", 0.3057, 0.3929, 0.5996], ["O", "4g", 0.2702, 0.4345, 0.0654], ["O", "4g", 0.3068, 0.3586, 0.7677], ["O", "4g", 0.4073, 0.0616, 0.8556], ["O", "4g", 0.3818, 0.1435, 0.1561], ["O", "4g", 0.4434, 0.3284, 0.5218], ["F", "4g", 0.1404, 0.1682, 0.9486], ["F", "4g", 0.1623, 0.3001, 0.5257]], "relaxed_in": "r²SCAN", "starting_structure": "a calculated one from the Materials Project"}, "ground_state": {"method": "r²SCAN", "program": "dft", "energy_above_hull_meV_per_atom": 0, "magnetic_order": "none"}, "notes_on_the_results": {"notes": ["Without the coupling, neither edge is a threefold level that lies clear of the other bands, so no split-off energy is given."]}, "run_times": {"this_property": ["r²SCAN+SOC single point with band energies (40 atoms, 3×3×3 k-mesh, with a search for the band edges over many further k-points): 33 s on 16 vCPUs (AMD EPYC)."]}}